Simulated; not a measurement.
{"formula": "NaCo2As3O10", "space_group": "P-1", "property": "orbital make-up of the electronic states", "method": {"name": "r²SCAN+U (U = 2.3 eV on Co), with Löwdin's projections of the states", "program": "our DFT code", "known_error": "In our tests on eleven compounds of Cr to Ni, VASP's U, which acts on other orbitals than our DFT code's, gave the d states 1 to 9 points more of the valence edge, in one made the lowest empty state another band's, and moved the d states' centre up by up to 0.4 eV and the anion's p down by up to 0.6 in the five where those were compared, while another choice of orbitals often changes a share by 10 to 60% of itself."}, "notes": ["Our DFT code projects the states on free atoms' orbitals, made orthogonal by Löwdin's method, and our own script averages over energy, so counts and shares are approximate.", "A shell's centre is the mean energy of the middle 80% of its filled states, over all its element's atoms, and its marks are the means around their 10% and 90% points. Its count includes its share of the bonds, so a formally empty shell has one too.", "What a shell has below the lowest energy that is counted, as in the 2s bands of N, O and F, is left out, so its count can be short.", "Energies are from the valence-band top, and states are counted down to −12 eV, or −17 for As 4s. A shell may have gaps between its marks, so its centre is a mean and needn't be a level. Weight in a distant band can pull a mark far out, and the centre too.", "The U lowers the filled states of the shell that it acts on and raises the empty ones, so these figures depend on its size.", "The shares of the highest filled and the lowest empty state are means over any states that are degenerate with them. Those within 0.3 eV can differ, since a flatter band nearby can outweigh that state.", "The remaining notes are on the crystal's structure and ground state.", "In our tests on oxides, the gap in r²SCAN with a U missed measured ones by 0.5 eV on average, and was about as often too wide as too narrow.", "r²SCAN+U can choose the wrong magnetic order, or give one to a crystal that really has none."], "caution": "Some of these results are doubtful; see the notes after them.", "values": {"filled_shells": {"Co 3d": {"electrons_per_atom": 7.2, "centre_eV": -2.32, "lower_mark_eV": -5.1, "upper_mark_eV": -0.2}, "As 4s": {"electrons_per_atom": 0.5, "centre_eV": -9.64, "lower_mark_eV": -11.2, "upper_mark_eV": -6.3}, "As 4p": {"electrons_per_atom": 1.2, "centre_eV": -5.8, "lower_mark_eV": -8.5, "upper_mark_eV": -3.0}, "O 2p": {"electrons_per_atom": 5.0, "centre_eV": -3.5, "lower_mark_eV": -7.1, "upper_mark_eV": -1.3}}, "shares_within_0.3_eV_of_the_valence_band_top_percent": {"Co 3d": 73, "O 2p": 25, "As 4p": 1, "the rest": 1}, "shares_within_0.3_eV_of_the_conduction_band_bottom_percent": {"As 4s": 25, "O 2p": 21, "Co 3d": 2, "As 4p": 1, "the rest": 51}, "shares_of_the_highest_filled_state_percent": {"Co 3d": 75, "O 2p": 24, "the rest": 1}, "shares_of_the_lowest_empty_state_percent": {"As 4s": 24, "O 2p": 18, "Co 3d": 1, "As 4p": 1, "the rest": 55}}, "structure": {"cell": {"a": 6.79, "b": 7.84, "c": 8.736, "alpha": 108.25, "beta": 108.26, "gamma": 100.17}, "sites": [["Na", "2i", 0.2452, 0.2019, 0.0514], ["Co", "2i", 0.0482, 0.851, 0.362], ["Co", "2i", 0.395, 0.67, 0.5616], ["As", "2i", 0.0415, 0.2435, 0.3294], ["As", "2i", 0.2653, 0.5729, 0.8792], ["As", "2i", 0.488, 0.1243, 0.7099], ["O", "2i", 0.0111, 0.0171, 0.2224], ["O", "2i", 0.0702, 0.698, 0.5224], ["O", "2i", 0.1024, 0.7189, 0.8599], ["O", "2i", 0.1251, 0.3768, 0.8761], ["O", "2i", 0.2297, 0.1006, 0.5863], ["O", "2i", 0.294, 0.384, 0.3922], ["O", "2i", 0.341, 0.7871, 0.3691], ["O", "2i", 0.4069, 0.5699, 0.7565], ["O", "2i", 0.4713, 0.7037, 0.0874], ["O", "2i", 0.4734, 0.0623, 0.2471]], "relaxed_in": "r²SCAN+U (U = 2.3 eV on Co)", "starting_structure": "a measured one from the Crystallography Open Database"}, "ground_state": {"method": "r²SCAN+U", "program": "our DFT code", "energy_above_hull_meV_per_atom": 3, "magnetic_order": "antiferromagnetic"}, "notes_on_the_results": {"notes": ["The rest of the states lies in shells that aren't named, such as most elements' outer s, or in no orbital, as between the atoms. At the conduction-band bottom it is so large that the named shells are a poor description. Most metals' empty p shells aren't projected on, so their neighbours' counts and shares take in part of that weight.", "The remaining notes are on the crystal's structure and ground state.", "The electrons with a U may settle in several states, and this is the lowest that a search found in this cell."]}, "run_times": {"this_property": ["Our DFT code, r²SCAN+U single point with density of states (64 atoms, 36 k-points, 280-point k-mesh for the density of states, spin-polarised): 9.9 min on 16 vCPUs (AMD EPYC)."]}}